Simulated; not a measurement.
{"formula": "BaPt3Ga5", "space_group": "Cmcm", "property": "orbital make-up of the electronic states", "method": {"name": "r²SCAN, with Löwdin's projections of the states", "program": "our DFT code", "known_error": "In our tests on 61 crystals, our DFT code and VASP agreed within 0.05 eV on a centre and 1 point on a share nine times in ten, but another choice of orbitals often changes a share by 10 to 60% of itself, and typically moves a centre by 0.1 eV, or by 0.3 for an early metal's d and 0.7 for a metal's p."}, "notes": ["Our DFT code projects the states on free atoms' orbitals, made orthogonal by Löwdin's method, and our own script averages over energy, so counts and shares are approximate.", "A shell's centre is the mean energy of the middle 80% of its filled states, over all its element's atoms, and its marks are the means around their 10% and 90% points. Its count includes its share of the bonds, so a formally empty shell has one too.", "Energies are from the Fermi level, and states are counted down to −12 eV, or −17 for Ba 5p, Ga 4s and Ga 4p. A shell may have gaps between its marks, so its centre is a mean and needn't be a level. Weight in a distant band can pull a mark far out, and the centre too.", "Densities of states are of both spins, and are converged to about 5%, except beside narrow peaks and in dips. Those at the Fermi level are averaged over about 0.1 eV, so beside a steep edge they take in its tail.", "The rest of the states lies in shells that aren't named, such as most elements' outer s, or in no orbital, as between the atoms. Most metals' empty p shells aren't projected on, so their neighbours' counts and shares take in part of that weight.", "The empty d shell of Ba is projected on for the shares, and not for the counts.", "The d shell of Ba is wide enough to take in part of the neighbours' states, so its weight at the Fermi level can be too high.", "These states are calculated without spin–orbit coupling, which would split Ba 5p and Pt 5d."], "values": {"filled_shells": {"Ba 5p": {"electrons_per_atom": 6.0, "centre_eV": -13.55, "lower_mark_eV": -13.7, "upper_mark_eV": -12.8}, "Pt 5d": {"electrons_per_atom": 9.0, "centre_eV": -3.72, "lower_mark_eV": -5.7, "upper_mark_eV": -2.1}, "Ga 4s": {"electrons_per_atom": 1.1, "centre_eV": -6.86, "lower_mark_eV": -10.1, "upper_mark_eV": -1.6}, "Ga 4p": {"electrons_per_atom": 2.2, "centre_eV": -3.94, "lower_mark_eV": -8.7, "upper_mark_eV": -0.6}}, "states_at_the_fermi_level_per_eV_per_atom": 0.37, "mean_states_per_eV_per_atom_in_ranges_from_the_fermi_level": {"−1.5 to 0 eV": 0.41, "−0.3 to 0 eV": 0.38, "0 to 0.3 eV": 0.35, "0 to 1.5 eV": 0.3}, "shares_at_the_fermi_level_percent": {"Ga 4p": 48, "Pt 5d": 21, "Ba 5d": 13, "Ga 4s": 9, "the rest": 8}, "states_at_the_fermi_level_per_eV_per_atom_of_its_element": {"Ba 5d": 0.44, "Pt 5d": 0.24, "Ga 4s": 0.059, "Ga 4p": 0.32}}, "structure": {"cell": {"a": 4.196, "b": 12.92, "c": 12.929}, "sites": [["Ba", "4c", 0, 0.1713, 0.25], ["Pt", "4c", 0, 0.8863, 0.25], ["Pt", "8f", 0, 0.3884, 0.5319], ["Ga", "4a", 0, 0, 0], ["Ga", "8f", 0, 0.2001, 0.5657], ["Ga", "8f", 0, 0.4527, 0.1531]], "relaxed_in": "r²SCAN", "starting_structure": "a calculated one from the Alexandria database"}, "ground_state": {"method": "r²SCAN", "program": "our DFT code", "energy_above_hull_meV_per_atom": 26, "magnetic_order": "none"}, "notes_on_the_results": {"notes": ["Within 1.5 eV of the Fermi level the density of states, per eV and atom and averaged over about 0.1 eV, is highest (0.45) at −0.70 eV. Within 1.5 eV of the Fermi level it is lowest (0.24) at +1.35 eV."]}, "run_times": {"this_property": ["Our DFT code, r²SCAN single point with density of states, 2 runs (18 atoms, 243 k-points, 1,445-point k-mesh for the density of states): 79 to 94 s each on 16 vCPUs (AMD EPYC).", "Of these, the runs added for the analysis of the shells (methods run: r²SCAN) used 21 vCPU-minutes.", "Of these, the runs added for the analysis of the Fermi level (methods run: r²SCAN) used 25 vCPU-minutes.", "A calculation may also rest on runs that weren't added for it."]}}